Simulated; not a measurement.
{"formula": "Ag2Al2SeS3", "space_group": "C2", "property": "point defect", "of": {"defect": "N on S's site", "site": ["S", "2b", 0, 0.7198, 0.5]}, "method": {"name": "HSE06 supercell at one k-point, with the atoms held where r²SCAN left them after a search in PBEsol, and corrected for its size", "program": "VASP 6.6.1, with our DFT code for the band gap and the permittivities, and pydefect 0.10.1 for the correction", "known_error": "Only two deep acceptors' levels were checked, which were 0.06 and 0.13 eV deeper than measured."}, "notes": ["Charges from +1 to −1 were calculated, in a supercell of 48 atoms whose images lie 10.5 Å apart. There, at one mean-value k-point, away from Γ, VASP relaxed nine defect structures with PBEsol, and then, with r²SCAN, the best at each charge that the defect held. A relaxation stops, often at its first step in the second functional, once it is predicted to gain under 4 meV more in the first or 8 meV in the second, and that gain is counted. One that runs out of steps may have up to 50 meV left. The size correction (after Kumagai and Oba) uses a static permittivity of 7.7 to 8.0 by axis. Of two sites it is on the one that is lowest at a charge of −1, by 0.06 eV in PBEsol. Its other charges were started only there, and on another site its levels may differ.", "Only the nearest neighbours are listed, so longer bonds may be left out.", "The remaining notes are on the crystal's structure and ground state.", "r²SCAN puts Cu's and Ag's filled d levels too high, so such a compound's gap is typically 0.6 to 1.1 eV too narrow, and can close."], "caution": "Some of these results are doubtful; see the notes after them.", "structure": {"cell": {"a": 11.923, "b": 5.751, "c": 5.847, "beta": 118.53}, "sites": [["Ag", "4c", 0.1339, 0, 0.871], ["Al", "4c", 0.127, 0.5177, 0.3822], ["Se", "2a", 0, 0.2957, 0], ["S", "2b", 0, 0.7198, 0.5], ["S", "4c", 0.2508, 0.267, 0.7026]], "relaxed_in": "r²SCAN", "starting_structure": "a calculated one from the Open Quantum Materials Database"}, "values": {"host_band_gap_eV": 2.91, "stable_charges": [0, -1], "transition_levels": [{"charges": "0/-1", "above_valence_band_eV": 0.58, "below_conduction_band_eV": 2.33}]}, "ground_state": {"method": "r²SCAN", "program": "our DFT code", "energy_above_hull_meV_per_atom": 3, "magnetic_order": "none"}, "notes_on_the_results": {"notes": ["VASP then ran HSE06 on four of the defect's structures and on the perfect cell, with the atoms held. Those are the states that were stable in r²SCAN or might become so, and the hybrid hasn't tested any other charge. The valence-band top is the perfect cell's highest level, moved by r²SCAN's step from its k-point to the true top, and the gap of 2.9 eV is HSE06's by our DFT code.", "As the Fermi level rises through the gap, the defect's charge goes from 0 to −1. (0/−1) lies 0.58 eV above the valence-band top and 2.33 eV below the conduction-band bottom. No positive state was found to be stable in the gap (though the crossing (+1/0) lies only 0.02 eV inside the valence band).", "Counting from the valence-band top, the study from r²SCAN's energies, in the same gap, has (0/−1) at 0.84 eV.", "At a charge of −1, it has 2 Al at 1.80 Å and 2 Ag at 2.26 Å, where S had 2 Al at 2.26 Å and 2 Ag at 2.56 Å, and lies 0.3 Å off the site. At a charge of 0, with one unpaired electron and 56% of the atoms' spin on one N and one Ag, it has 2 Al at 1.85 Å and 2 Ag at 2.21 to 2.24 Å, where S had 2 Al at 2.26 Å and 2 Ag at 2.56 Å, and lies 0.3 Å off the site.", "HSE06 often makes so wide a gap too narrow, by a few tenths of an eV or, in the widest, by over 2 eV, so levels may lie further from one edge or both than is given, and one just inside the true gap may be missed."]}, "run_times": {"this_property": ["Our DFT code, r²SCAN single point (8 atoms, 60 k-points): 9 s on 4 vCPUs (AMD EPYC).", "Our DFT code, HSE06 single point with band energies (8 atoms, 60 k-points, bands at 3 k-points): 57 s on 16 vCPUs (AMD EPYC).", "Our DFT code, r²SCAN single point with band energies (8 atoms, 5×5×5 k-mesh, bands at 4 k-points): 13 s on 4 vCPUs (AMD EPYC).", "Our DFT code, r²SCAN DFPT Γ-point phonons, permittivity and Born charges with their ground state (8 atoms, 96 k-points, further k-points of its own for the field's response): 37 s on 16 vCPUs (AMD EPYC).", "pydefect, finite-size charge corrections, 14 runs: 2 to 3 s each on 4 vCPUs (AMD EPYC), summing to 30 s.", "Its runs, timed or not, include those on the perfect crystal, and the semilocal search for the defect's structures."]}}